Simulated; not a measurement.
{"formula": "Ni2FeNbO6", "space_group": "R3", "property": "effective masses", "method": {"name": "r²SCAN+U without spin–orbit coupling or phonons, as the bare bands' conductivity masses, averaged over each edge's carriers at 300 K", "program": "The DFT code and BoltzTraP2 26.3.1"}, "notes": ["A carrier's mass is the harmonic mean over directions.", "The distance to the next band is the least at one k-point, among the states within 0.1 eV of the edge.", "The moments are held in their order, which a real crystal may have lost at 300 K. Another order, even of nearly the same energy, can halve or double a heavy mass.", "Values are capped at 50 mₑ. A heavier mass is only rough, and the interpolation's noise can make it far too light.", "These masses can depend strongly on the U, and with the same U two codes differed by a quarter in one of our tests. Real carriers in such a crystal may hop as small polarons, which are left out.", "The remaining notes are on the crystal's structure and ground state.", "In our tests on oxides, the gap in r²SCAN with a U missed measured ones by 0.5 eV on average, and was about as often too wide as too narrow.", "r²SCAN+U can choose the wrong magnetic order, or give one to a crystal that really has none."], "caution": "Some of these results are doubtful; see the notes after them.", "structure": {"cell": {"a": 5.095, "c": 13.968}, "sites": [["Ni", "3a", 0, 0, 0], ["Ni", "3a", 0, 0, 0.4974], ["Fe", "3a", 0, 0, 0.7064], ["Nb", "3a", 0, 0, 0.2034], ["O", "9b", 0.0309, 0.3474, 0.2659], ["O", "9b", 0.0356, 0.6787, 0.7671]], "relaxed_in": "r²SCAN+U (U = 2.4 eV on Ni and 2.5 eV on Fe)", "starting_structure": "a calculated one from the Alexandria database"}, "values": {"electron_mass_mₑ": "over 50", "electron_masses_by_direction_mₑ": {"in the ab plane": 43, "along c": "over 50"}, "electron_density_of_states_mass_mₑ": 33, "effective_density_of_conduction_states_at_300_K_per_cm3": 4.7e+21, "distance_to_the_next_conduction_band_of_its_spin_eV": 0.0, "hole_mass_mₑ": 6.2, "hole_masses_by_direction_mₑ": {"in the ab plane": 4.3, "along c": 41}, "hole_density_of_states_mass_mₑ": 11, "effective_density_of_valence_states_at_300_K_per_cm3": 9.7e+20, "distance_to_the_next_valence_band_of_its_spin_eV": 0.0}, "ground_state": {"method": "r²SCAN+U", "program": "dft", "energy_above_hull_meV_per_atom": 39, "magnetic_order": "antiferromagnetic"}, "notes_on_the_results": {"notes": ["Electrons: 43.4 mₑ in the ab plane and 110 along c, with a harmonic mean of 54. Their density-of-states mass, with all bands and valleys, is 32.9 mₑ. At the edge's own wavevector, the next band of its spin lies 0.06 eV higher. Among the states within 0.1 eV of the edge, that vertical distance falls to zero.", "The magnetic cell is twice as large as the crystal's primitive cell. That folds the bands, so the next band can be the same one, brought from another wavevector."], "on_the_method": {"known_error": "We have no test on magnets or on bands as narrow as its electrons' and holes', whose masses depend strongly on the functional and the U, and whose real carriers often hop as small polarons."}}, "run_times": {"this_property": ["r²SCAN+U single point with band energies, 6 runs (20 atoms, 242 k-points, spin-polarised): from 20 s (bands at 2 k-points) to 1.8 min (bands at 320 k-points) on 16 vCPUs (AMD EPYC), summing to 5.9 min.", "BoltzTraP2, band interpolation and Boltzmann transport (20 atoms, 16 bands, 374 irreducible k-points): 12 s on 4 vCPUs (AMD EPYC).", "Together these used 96 vCPU-minutes."]}}